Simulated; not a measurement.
{"formula": "TaRu4Ga3", "space_group": "I4/mmm", "property": "plasma frequency and Fermi velocity", "method": {"name": "r²SCAN", "program": "The DFT code and BoltzTraP2 26.3.1", "known_error": "In our tests on 28 metals, its plasma frequencies missed the measured ones by 13% in the median and were mostly too high, most of all in the magnets Fe and FeSn, at 1.7 and 2.6 times the measured."}, "notes": ["BoltzTraP2 interpolated the bands from 444 irreducible k-points. The sums over the Fermi surface are at 300 K, without spin–orbit coupling. The plasma frequency is Drude's, unscreened. All electrons are taken to have one mean free path λ, which isn't calculated. Correlations that make electrons heavier are left out."], "values": {"plasma_frequency_eV": 4.72, "rms_fermi_velocity_1e5_m_per_s": 5.19, "resistivity_times_mean_free_path_1e-16_ohm_m2": 12.2, "lowest_plasma_frequency_eV": 4.28, "highest_plasma_frequency_eV": 4.93, "resistivity_times_mean_free_path_along_best_axis_1e-16_ohm_m2": 11.8, "resistivity_times_mean_free_path_along_worst_axis_1e-16_ohm_m2": 13.1}, "structure": {"cell": {"a": 4.304, "c": 12.084}, "sites": [["Ta", "2a", 0, 0, 0], ["Ru", "8g", 0, 0.5, 0.129], ["Ga", "2b", 0, 0, 0.5], ["Ga", "4e", 0, 0, 0.251]], "relaxed_in": "r²SCAN", "starting_structure": "a calculated one from the Alexandria database"}, "ground_state": {"method": "r²SCAN", "program": "dft", "energy_above_hull_meV_per_atom": 0, "magnetic_order": "none"}, "notes_on_the_results": {"notes": ["The plasma frequency is 4.93 eV in the ab plane and 4.28 along c, with a root mean square of 4.72. On their own k-mesh, these sums have 0.44 states per eV and atom at the Fermi level.", "The resistivity times λ is 11.8 × 10⁻¹⁶ Ω m² in the ab plane and 13.1 along c, with a harmonic mean of 12.2."]}, "run_times": {"this_property": ["r²SCAN single point with band energies, 2 runs (8 atoms, 400 k-points): 17 s (bands at 180 k-points) and 18 s (bands at 87 k-points) on 4 vCPUs (AMD EPYC).", "r²SCAN single point with band energies, 3 runs (8 atoms, 400 k-points): from 9 s (bands at 320 k-points) to 17 s (bands at 444 k-points) on 16 vCPUs (AMD EPYC), summing to 40 s.", "BoltzTraP2, band interpolation and Boltzmann transport, 3 runs (8 atoms, 6 bands): from 6 s (87 irreducible k-points) to 10 s (444 irreducible k-points) on 4 vCPUs (AMD EPYC), summing to 24 s.", "Together these used 15 vCPU-minutes."]}}